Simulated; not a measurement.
{"formula": "PbVO2(SeO3)F", "space_group": "Pbca", "property": "relaxed structure and ground state", "method": {"name": "r²SCAN+D4", "program": "dft", "in_general": "The crystal is relaxed with density functional theory in a plane-wave PAW code, using r²SCAN+D4, with spin. That is r²SCAN, a meta-GGA functional, with the D4 correction for dispersion forces. DFT starts from a learned potential's guess (PET-MAD or PET-OMat) where that lies near the starting structure, and from the starting structure too where the guess goes far. A few collinear magnetic orders are tried wherever a moment survives, and the relaxation keeps the starting symmetry unless such an order lowers it. All this is at 0 K, for perfectly ordered crystals, without zero-point energy, spin–orbit coupling or a Hubbard U. D4 adds an attraction between pairs of atoms, whose strength goes by their elements, their numbers of neighbours and their estimated charges, and a term for triples. For many elements the pairs' strength can change abruptly with the number of neighbours, which put steps of up to 40 meV per atom in the energies of their measured crystals as we scaled the cells. Such steps turned up with Be, Na, Mg, K, Ca, Cr, Mn, Fe, Co, Ni, Rb, Sr, Tc, Ru, Pd, In, Sn, Cs, Ba, Eu, Re, Os, Tl and Pb, though seldom with some of them. Smaller ones, of up to about 7 meV per atom, also turned up with some of the other elements, most often Mo and W.", "caveats": ["Spin–orbit coupling, which is left out, may narrow this gap. In our tests on 186 insulators with lead, pooled over methods from PBE and r²SCAN to hybrids and G₀W₀, it took 0.3 eV off the gap in the median, and up to 1.4."]}, "notes": ["The dispersion term of r²SCAN+D4 can change abruptly with an atom's number of neighbours. As we scaled measured crystals' cells, this put steps of up to 13 meV per atom in the energies of some with Pb. We didn't check this crystal or its elements' references for such a step. One could make its cell and energy wrong."], "structure": {"cell": {"a": 8.134, "b": 12.936, "c": 9.824}, "sites": [["Pb", "8c", 0.1447, 0.1766, 0.2377], ["V", "8c", 0.0813, 0.5967, 0.948], ["Se", "8c", 0.1713, 0.5875, 0.551], ["O", "8c", 0.0447, 0.0167, 0.373], ["O", "8c", 0.1313, 0.607, 0.3864], ["O", "8c", 0.1406, 0.1509, 0.5669], ["O", "8c", 0.1738, 0.6672, 0.8355], ["O", "8c", 0.2304, 0.042, 0.0529], ["F", "8c", 0.0971, 0.7028, 0.097]], "relaxed_in": "r²SCAN+D4", "starting_structure": "a measured one from the Crystallography Open Database", "before_relaxation": {"space_group": "Pbca", "cell": {"a": 8.147, "b": 13.026, "c": 9.812}, "sites": [["Pb", "8c", 0.142, 0.1733, 0.2343], ["V", "8c", 0.0827, 0.5972, 0.9502], ["Se", "8c", 0.1724, 0.5891, 0.55], ["O", "8c", 0.0449, 0.0155, 0.3717], ["O", "8c", 0.1336, 0.6076, 0.3845], ["O", "8c", 0.1411, 0.152, 0.5681], ["O", "8c", 0.1766, 0.6664, 0.8364], ["O", "8c", 0.2279, 0.04, 0.054], ["F", "8c", 0.0977, 0.7014, 0.0997]]}}, "values": {"volume_Å3_per_atom": 14.36, "density_g_per_cm3": 5.6, "formation_energy_eV_per_atom": -1.889, "band_gap_eV": 3.02, "least_direct_gap_eV": 3.02, "magnetic_order": "none"}, "measured": ["Measured at an unlisted temperature: a = 8.147 Å, b = 13.026 Å and c = 9.812 Å (Cao et al., Inorganic Chemistry, 2014; COD 4340647). The relaxed volume is 0.7% smaller. In the measured cell, the relaxed fractional coordinates put every atom within 0.06 Å of its measured place."], "notes_on_the_results": {"notes": ["Relaxed PbVO₂(SeO₃)F: space group Pbca, 72 atoms in the primitive cell, 14.36 Å³ per atom, 5.60 g/cm³", "Neighbours: Pb has 6 O at 2.50 to 2.79 Å and 2 F at 2.54 and 2.57 Å [1 more O at 3.25 Å]. V has 5 O (2 at 1.62 to 1.67, 2 at 1.94 to 1.98 and 1 at 2.28 Å, the nearest two 106° apart) and 1 F at 2.01 Å [VO₅F octahedron, uneven bonds, angles 77 to 106°]. Se has 3 O (1 at 1.67 and 2 at 1.74 Å) [SeO₃ trigonal pyramid]. O1 has 2 V at 1.67 and 2.28 Å (98° apart) and 1 Pb at 2.59 Å. O2 has 1 Se at 1.67 Å and 2 Pb at 2.50 and 2.71 Å. O3 and O5 have 1 Se at 1.74 Å, 1 V at 1.94 to 1.98 Å (Se–O–V 124 to 130°) and 1 Pb at 2.61 to 2.79 Å. O4 has 1 V at 1.62 Å and 1 Pb at 2.68 Å (V–O–Pb 158°). F has 1 V at 2.01 Å and 2 Pb at 2.54 and 2.57 Å. The shortest V–V distance is 3.01 Å and Pb–V 3.74 Å.", "Formation energy: −1.889 eV per atom, from fcc Pb (space group Fm-3m), bcc V (space group Im-3m), trigonal Se (space group P3_121), O₂ molecules and F₂ molecules.", "Magnetism: no moments survive from a start with parallel spins.", "Band gap (r²SCAN+D4): 3.02 eV, direct, at Γ. The conduction bands are as low at a point near k = (0, 0, 0.33), to within 0.01 eV. Spin–orbit coupling, which is left out, may narrow this gap. In our tests on 186 insulators with lead, pooled over methods from PBE and r²SCAN to hybrids and G₀W₀, it took 0.3 eV off the gap in the median, and up to 1.4. Here k is in the reciprocal axes of the conventional cell."]}, "run_times": {"this_calculation": ["The learned potential PET-OMat, first guess at the structure, which DFT may not use (72 atoms): 13 s on 4 vCPUs (Intel Xeon).", "r²SCAN+D4 single point (72 atoms, 12 k-points, spin-polarised): 36 s on 16 vCPUs (Intel Xeon).", "r²SCAN+D4 relaxation, 2 runs (72 atoms): 66 s (54 k-points, 2 steps) and 95 s (12 k-points, 15 steps) on 16 vCPUs (Intel Xeon).", "r²SCAN+D4 single point with band energies, 2 runs (72 atoms, 12 k-points): 30 s (bands at 11 k-points) and 87 s (bands at 48 k-points) on 16 vCPUs (Intel Xeon).", "Together these used 85 vCPU-minutes."]}}